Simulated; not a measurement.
{"formula": "C16H12N2O6Zn", "space_group": "P-1", "property": "Bader charges", "method": {"name": "r²SCAN+rVV10, with Bader's analysis of the density", "program": "our DFT code", "known_error": "In our tests on over 100 crystals, our DFT code's and VASP's mean charges of an element differed by 0.01 e in the median, and by about 0.3 e at most, in perchlorates, where our DFT code's match a calculation with all the electrons."}, "notes": ["Sites are numbered by element in the order of the structure's list, and are given only where an element's atoms differ by 0.05 e or more.", "A Bader charge is not an oxidation state: in a salt it's usually smaller, and in an alloy it also counts how the atoms share the space.", "Our own script averages the atoms' charges, and gives any maximum of the density on a bond between two like atoms of a non-metal or metalloid to those atoms.", "The remaining notes are on the crystal's structure and ground state.", "The gap in r²SCAN+rVV10 is typically 20 to 30% too narrow, by our tests."], "values": {"mean_charges_e": {"N": -1.34, "H": 0.28, "Zn": 1.36, "C": 0.34, "O": -1.25}, "charges_of_unlike_sites_e": {"H1": 0.09, "H2": 0.13, "H3": 0.11, "H4": 0.11, "H5": 0.63, "H6": 0.11, "H7": 0.05, "H8": 0.09, "H9": 0.12, "H10": 0.63, "H11": 0.64, "H12": 0.65, "C1": 0.0, "C2": -0.17, "C3": 0.55, "C4": 0.58, "C5": 1.86, "C6": 0.52, "C7": -0.03, "C8": -0.03, "C9": 0.0, "C10": 0.02, "C11": -0.03, "C12": -0.03, "C13": -0.02, "C14": 0.55, "C15": 1.84, "C16": -0.14}, "mean_basin_volumes_Å3": {"N": 13.4, "H": 4.8, "Zn": 10.0, "C": 10.1, "O": 17.5}}, "structure": {"cell": {"a": 7.927, "b": 7.726, "c": 13.047, "alpha": 101.8, "beta": 102.77, "gamma": 97.38}, "sites": [["N", "2i", 0.0452, 0.4791, 0.2783], ["N", "2i", 0.2153, 0.2881, 0.153], ["H", "2i", -0.0385, 0.3789, 0.5723], ["H", "2i", 0.0231, 0.1136, 0.8432], ["H", "2i", 0.2546, 0.767, 0.1364], ["H", "2i", 0.264, 0.3201, 0.6356], ["H", "2i", 0.2679, 0.9717, 0.7323], ["H", "2i", 0.32, 0.0706, 0.9316], ["H", "2i", 0.4192, 0.6131, 0.0181], ["H", "2i", 0.4247, 0.4392, 0.8286], ["H", "2i", 0.4322, 0.1783, 0.1328], ["H", "2i", 0.4502, 0.084, 0.7334], ["H", "2i", 0.4295, 0.6615, 0.5755], ["H", "2i", 0.4473, 0.7965, 0.6891], ["Zn", "2i", 0.2819, 0.3841, 0.3213], ["C", "2i", -0.0225, 0.2542, 0.9933], ["C", "2i", 0.0187, 0.0386, 0.4671], ["C", "2i", 0.0379, 0.5853, 0.827], ["C", "2i", 0.0346, 0.4279, 0.6565], ["C", "2i", 0.0642, 0.1315, 0.3878], ["C", "2i", 0.055, 0.3165, 0.1055], ["C", "2i", 0.0765, 0.1646, 0.9298], ["C", "2i", 0.196, 0.7177, 0.0501], ["C", "2i", 0.2091, 0.5593, 0.8715], ["C", "2i", 0.204, 0.3944, 0.6928], ["C", "2i", 0.2864, 0.6308, 0.9847], ["C", "2i", 0.2412, 0.1394, 0.979], ["C", "2i", 0.2917, 0.4611, 0.8002], ["C", "2i", 0.3056, 0.2015, 0.0914], ["C", "2i", 0.426, 0.7497, 0.3957], ["C", "2i", 0.4793, 0.9263, 0.4696], ["O", "2i", 0.035, 0.9083, 0.7053], ["O", "2i", 0.2054, 0.2476, 0.4224], ["O", "2i", 0.3798, 0.6204, 0.4364], ["O", "2i", 0.3959, 0.9818, 0.7561], ["O", "2i", 0.4264, 0.7335, 0.2987], ["O", "2i", 0.4738, 0.6795, 0.6543]], "relaxed_in": "r²SCAN+rVV10", "starting_structure": "a measured one from the Crystallography Open Database"}, "ground_state": {"method": "r²SCAN+rVV10", "program": "our DFT code", "energy_above_hull_meV_per_atom": 225, "magnetic_order": "none"}, "notes_on_the_results": {"notes": ["The basins leave out 4% of the cell, where the density is under 0.001 electrons per bohr³."]}, "run_times": {"this_property": ["Our DFT code, r²SCAN+rVV10 single point with Bader charges (74 atoms, 64 k-points): 62 s on 16 vCPUs (AMD EPYC)."]}}